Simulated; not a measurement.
{"formula": "Ca2RhIr3Si4", "space_group": "P-4m2", "property": "plasma frequency and Fermi velocity", "method": {"name": "r²SCAN", "program": "The DFT code and BoltzTraP2 26.3.1", "known_error": "In our tests on 28 metals, its plasma frequencies missed the measured ones by 13% in the median and were mostly too high, most of all in the magnets Fe and FeSn, at 1.7 and 2.6 times the measured."}, "notes": ["BoltzTraP2 interpolated the bands from 765 irreducible k-points. The sums over the Fermi surface are at 300 K, without spin–orbit coupling. The plasma frequency is Drude's, unscreened. All electrons are taken to have one mean free path λ, which isn't calculated. Correlations that make electrons heavier are left out."], "values": {"plasma_frequency_eV": 4.11, "rms_fermi_velocity_1e5_m_per_s": 5.02, "resistivity_times_mean_free_path_1e-16_ohm_m2": 16.0, "lowest_plasma_frequency_eV": 2.09, "highest_plasma_frequency_eV": 4.81, "resistivity_times_mean_free_path_along_best_axis_1e-16_ohm_m2": 11.8, "resistivity_times_mean_free_path_along_worst_axis_1e-16_ohm_m2": 54.2}, "structure": {"cell": {"a": 4.113, "c": 9.871}, "sites": [["Ca", "2g", 0, 0.5, 0.2512], ["Rh", "1a", 0, 0, 0], ["Ir", "1b", 0.5, 0.5, 0], ["Ir", "2g", 0, 0.5, 0.6288], ["Si", "1c", 0.5, 0.5, 0.5], ["Si", "1d", 0, 0, 0.5], ["Si", "2g", 0, 0.5, 0.8745]], "relaxed_in": "r²SCAN", "starting_structure": "a calculated one from the Alexandria database"}, "ground_state": {"method": "r²SCAN", "program": "dft", "energy_above_hull_meV_per_atom": 51, "magnetic_order": "none"}, "notes_on_the_results": {"notes": ["The plasma frequency is 4.81 eV in the ab plane and 2.09 along c, with a root mean square of 4.11. On their own k-mesh, these sums have 0.43 states per eV and atom at the Fermi level.", "The resistivity times λ is 11.8 × 10⁻¹⁶ Ω m² in the ab plane and 54.2 along c, with a harmonic mean of 16.0."]}, "run_times": {"this_property": ["r²SCAN single point with band energies (10 atoms, 256 k-points, bands at 56 k-points): 20 s on 4 vCPUs (AMD EPYC).", "r²SCAN single point with band energies, 6 runs (10 atoms, 256 k-points): from 11 s (bands at 135 k-points) to 30 s (bands at 765 k-points) on 16 vCPUs (AMD EPYC), summing to 2.1 min.", "BoltzTraP2, band interpolation and Boltzmann transport, 4 runs (10 atoms, 9 bands): from 5 s (56 irreducible k-points) to 8 s (765 irreducible k-points) on 4 vCPUs, summing to 26 s.", "Together these used 37 vCPU-minutes."]}}